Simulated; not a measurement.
{"formula": "In3CrO6", "space_group": "P2_1/c", "property": "electric field gradients and quadrupole couplings", "method": {"name": "r²SCAN+U (U = 1 eV on Cr)", "program": "dft", "known_error": "In our tests on 74 crystals, none a known magnet or with a U, 83 quadrupole couplings lay typically 10% from the measured ones, but small ones can be far off, and in four salts with nearly degenerate d orbitals Fe's Mössbauer splittings were mostly 1.6 to 3 times too large."}, "notes": ["The gradients are for atoms at rest. Vzz is the tensor's principal value of largest size. A coupling is the size of eQVzz/h, for the isotope's tabulated quadrupole moment Q (Stone, IAEA, INDC(NDS)-0833, 2021). A site's number counts its element's sites in the structure's order.", "Spin–orbit coupling is left out, which can move the gradients at and beside In. In our tests it moved some heavy elements' by next to nothing, and Bi's in Bi₂Se₃ by over half.", "The gradients are those of the magnetic state, whose order, uneven filling of the orbitals or slight distortion can give a site a gradient or an asymmetry that the structure's symmetry forbids. Where it makes a site's atoms differ, the largest is given. An NQR line leaves out the hyperfine field of that order, which would split it.", "The remaining notes are on the crystal's structure and ground state.", "In our tests on oxides, the gap in r²SCAN with a U missed measured ones by 0.5 eV on average, and was about as often too wide as too narrow.", "r²SCAN+U can choose the wrong magnetic order, or give one to a crystal that really has none."], "caution": "The crystal's structure or ground state is in some doubt; see the notes after the results.", "structure": {"cell": {"a": 5.278, "b": 5.473, "c": 9.562, "beta": 124}, "sites": [["In", "2a", 0, 0, 0], ["In", "4e", 0.2256, 0.0589, 0.7486], ["Cr", "2d", 0.5, 0, 0.5], ["O", "4e", 0.1276, 0.1843, 0.4278], ["O", "4e", 0.2413, 0.7021, 0.4197], ["O", "4e", 0.402, 0.0762, 0.264]], "relaxed_in": "r²SCAN+U (U = 1 eV on Cr)", "starting_structure": "a calculated one from the Alexandria database"}, "values": {"sites": {"In1": {"Vzz_1e21_V_per_m2": 10.4, "asymmetry": 0.2, "Vzz_axis": "at 85° to its shortest bond (to O)", "isotope": "115In", "quadrupole_coupling_size_MHz": 194, "highest_NQR_line_MHz": 32.3}, "In2": {"Vzz_1e21_V_per_m2": -11.1, "asymmetry": 0.39, "Vzz_axis": "towards a neighbouring O", "isotope": "115In", "quadrupole_coupling_size_MHz": 207, "highest_NQR_line_MHz": 34.0}, "Cr": {"Vzz_1e21_V_per_m2": 3.53, "asymmetry": 0.64, "isotope": "53Cr", "quadrupole_coupling_size_MHz": 12.8, "highest_NQR_line_MHz": 6.82}, "O1": {"Vzz_1e21_V_per_m2": -3.61, "asymmetry": 0.54, "isotope": "17O", "quadrupole_coupling_size_MHz": 2.23, "highest_NQR_line_MHz": 0.638}, "O2": {"Vzz_1e21_V_per_m2": -3.7, "asymmetry": 0.38, "isotope": "17O", "quadrupole_coupling_size_MHz": 2.29, "highest_NQR_line_MHz": 0.669}, "O3": {"Vzz_1e21_V_per_m2": -4.51, "asymmetry": 0.55, "isotope": "17O", "quadrupole_coupling_size_MHz": 2.79, "highest_NQR_line_MHz": 0.795}}}, "ground_state": {"method": "r²SCAN+U", "program": "dft", "energy_above_hull_meV_per_atom": 79, "magnetic_order": "antiferromagnetic"}, "notes_on_the_results": {"notes": ["By Löwdin's projections, In1's p orbital along the axis of Vzz holds 0.39 electrons, and the two across it 0.41 each on average; In2's p orbital along the axis of Vzz holds 0.41 electrons, and the two across it 0.38 each on average. These counts move charge from anions to cations, so they compare only between sites with like neighbours, and to about 0.03 electron. In our tests an imbalance of under 0.2 electron followed the gradient poorly.", "The remaining notes are on the crystal's structure and ground state.", "Another structure of this formula, one from Alexandria in space group R-3, lies 66 meV per atom below the crystal."]}, "run_times": {"this_property": ["r²SCAN+U single point with electric field gradients (40 atoms, 96 k-points, spin-polarised): 2.0 min on 16 vCPUs (Intel Xeon).", "r²SCAN+U single point (40 atoms, 96 k-points, spin-polarised): 3.2 min on 16 vCPUs (Intel Xeon).", "Together these used 84 vCPU-minutes."]}}